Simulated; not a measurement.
{"formula": "Na3PdO4", "space_group": "P2/c", "property": "plasma frequency and Fermi velocity", "method": {"name": "r²SCAN", "program": "The DFT code and BoltzTraP2 26.3.1", "known_error": "In our tests on 28 metals, its plasma frequencies missed the measured ones by 13% in the median and were mostly too high, most of all in the magnets Fe and FeSn, at 1.7 and 2.6 times the measured."}, "notes": ["BoltzTraP2 interpolated the bands from 874 irreducible k-points. The sums over the Fermi surface are at 300 K, without spin–orbit coupling. The plasma frequency is Drude's, unscreened. All electrons are taken to have one mean free path λ, which isn't calculated. Correlations that make electrons heavier are left out.", "These are the figures of the magnetic order that is given, and can change much with that order.", "The remaining notes are on the crystal's structure and ground state.", "Without a U, r²SCAN can turn an insulating oxide or halide with moments into a metal.", "r²SCAN can give a metal moments that are too large, or that the real one lacks, and can choose the wrong order."], "structure": {"cell": {"a": 5.657, "b": 6.414, "c": 5.389, "beta": 109.57}, "sites": [["Na", "2e", 0, 0.119, 0.25], ["Na", "2e", 0, 0.6194, 0.25], ["Na", "2f", 0.5, 0.3817, 0.25], ["Pd", "2f", 0.5, 0.8772, 0.25], ["O", "4g", 0.2758, 0.3343, 0.5343], ["O", "4g", 0.2993, 0.1044, 0.9974]], "relaxed_in": "r²SCAN", "starting_structure": "a calculated one from the Alexandria database"}, "values": {"plasma_frequency_eV": 1.02, "rms_fermi_velocity_1e5_m_per_s": 0.93, "resistivity_times_mean_free_path_1e-16_ohm_m2": 46.8, "lowest_plasma_frequency_eV": 0.86, "highest_plasma_frequency_eV": 1.13, "resistivity_times_mean_free_path_along_best_axis_1e-16_ohm_m2": 39.7, "resistivity_times_mean_free_path_along_worst_axis_1e-16_ohm_m2": 61.6, "spin_polarisation_of_current_percent": -100}, "ground_state": {"method": "r²SCAN", "program": "dft", "energy_above_hull_meV_per_atom": 73, "magnetic_order": "ferromagnetic"}, "notes_on_the_results": {"notes": ["The plasma frequency is 1.13 eV at 11° from the normal to the ab plane, 1.05 along b and 0.86 at 11° from a, with a root mean square of 1.02.", "The resistivity times λ is 39.7 × 10⁻¹⁶ Ω m² at 15° from the normal to the ab plane, 44.1 along b and 61.6 at 15° from a, with a harmonic mean of 46.8.", "The mean plasma frequency is 0.01 eV for the majority spin and 1.02 eV for the minority spin, which add in squares. In these sums the two spins have 0.00 and 0.53 states per eV and atom. With one relaxation time, the current's spin polarisation is 100%, in favour of the minority spin."]}, "run_times": {"this_property": ["r²SCAN single point with band energies, 6 runs (16 atoms, 480 k-points, spin-polarised): from 22 s (bands at 320 k-points) to 78 s (bands at 437 k-points) on 16 vCPUs, summing to 4.9 min.", "BoltzTraP2, band interpolation and Boltzmann transport, 3 runs (16 atoms): from 4 s (11 bands, 126 irreducible k-points) to 9 s (11 bands, 874 irreducible k-points) on 4 vCPUs (AMD EPYC), summing to 17 s.", "Together these used 80 vCPU-minutes."]}}